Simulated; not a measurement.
{"formula": "BaPtAs2", "space_group": "P2/m", "property": "orbital make-up of the electronic states", "method": {"name": "r²SCAN+rVV10, with Löwdin's projections of the states", "program": "our DFT code", "known_error": "In our tests on 61 crystals, our DFT code and VASP agreed within 0.05 eV on a centre and 1 point on a share nine times in ten, but another choice of orbitals often changes a share by 10 to 60% of itself, and typically moves a centre by 0.1 eV, or by 0.3 for an early metal's d and 0.7 for a metal's p."}, "notes": ["Our DFT code projects the states on free atoms' orbitals, made orthogonal by Löwdin's method, and our own script averages over energy, so counts and shares are approximate.", "A shell's centre is the mean energy of the middle 80% of its filled states, over all its element's atoms, and its marks are the means around their 10% and 90% points. Its count includes its share of the bonds, so a formally empty shell has one too.", "Energies are from the Fermi level, and states are counted down to −12 eV, or −17 for Ba 5p, As 4s and As 4p. A shell may have gaps between its marks, so its centre is a mean and needn't be a level. Weight in a distant band can pull a mark far out, and the centre too.", "Densities of states are of both spins, and are converged to about 5%, except beside narrow peaks and in dips. Those at the Fermi level are averaged over about 0.1 eV, so beside a steep edge they take in its tail.", "The rest of the states lies in shells that aren't named, such as most elements' outer s, or in no orbital, as between the atoms. Most metals' empty p shells aren't projected on, so their neighbours' counts and shares take in part of that weight.", "The empty d shell of Ba is projected on for the shares, and not for the counts.", "The d shell of Ba is wide enough to take in part of the neighbours' states, so its weight at the Fermi level can be too high.", "These states are calculated without spin–orbit coupling, which would split Ba 5p and Pt 5d."], "values": {"filled_shells": {"Ba 5p": {"electrons_per_atom": 6.0, "centre_eV": -13.87, "lower_mark_eV": -14.4, "upper_mark_eV": -12.6}, "Pt 5d": {"electrons_per_atom": 9.0, "centre_eV": -3.77, "lower_mark_eV": -5.5, "upper_mark_eV": -2.2}, "As 4s": {"electrons_per_atom": 1.7, "centre_eV": -11.29, "lower_mark_eV": -13.7, "upper_mark_eV": -6.1}, "As 4p": {"electrons_per_atom": 3.8, "centre_eV": -3.56, "lower_mark_eV": -7.3, "upper_mark_eV": -1.2}}, "states_at_the_fermi_level_per_eV_per_atom": 0.11, "mean_states_per_eV_per_atom_in_ranges_from_the_fermi_level": {"−1.5 to 0 eV": 0.3, "−0.3 to 0 eV": 0.089, "0 to 0.3 eV": 0.12, "0 to 1.5 eV": 0.28}, "shares_at_the_fermi_level_percent": {"As 4p": 43, "Ba 5d": 27, "Pt 5d": 10, "As 4s": 6, "the rest": 13}, "states_at_the_fermi_level_per_eV_per_atom_of_its_element": {"Ba 5d": 0.12, "Pt 5d": 0.045, "As 4s": 0.014, "As 4p": 0.096}}, "structure": {"cell": {"a": 4.782, "b": 4.062, "c": 5.268, "beta": 102.31}, "sites": [["Ba", "1a", 0, 0, 0], ["Pt", "1g", 0.5, 0, 0.5], ["As", "2n", 0.2563, 0.5, 0.6291]], "relaxed_in": "r²SCAN+rVV10", "starting_structure": "a calculated one from the Alexandria database"}, "ground_state": {"method": "r²SCAN+rVV10", "program": "our DFT code", "energy_above_hull_meV_per_atom": 22, "magnetic_order": "none"}, "notes_on_the_results": {"notes": ["Within 1.5 eV of the Fermi level the density of states, per eV and atom and averaged over about 0.1 eV, is highest (0.60) at the lower end of that range. Within 1.5 eV of the Fermi level it is lowest (0.082) at −0.25 eV.", "The remaining notes are on the crystal's structure and ground state.", "Another structure of this formula, one from the Materials Project in space group Cmcm, lies 9 meV per atom below the crystal."]}, "run_times": {"this_property": ["Our DFT code, r²SCAN+rVV10 single point with density of states, 2 runs (4 atoms, 504 k-points, 2,912-point k-mesh for the density of states): 19 s each on 16 vCPUs (AMD EPYC).", "Of these, the runs added for the analysis of the shells (methods run: r²SCAN+rVV10) used 5.1 vCPU-minutes.", "Of these, the runs added for the analysis of the Fermi level (methods run: r²SCAN+rVV10) used 5.1 vCPU-minutes.", "A calculation may also rest on runs that weren't added for it."]}}